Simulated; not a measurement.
{"formula": "Rb2MoO4", "space_group": "C2/m", "property": "elastic stiffness", "method": {"name": "r²SCAN, from the stresses under strains of about 1% with the atoms relaxed, at 0 K", "program": "dft", "known_error": "In our tests of r²SCAN on semiconductors and insulators without moments, the bulk modulus was typically 6% from the measured one (167 crystals), and the shear modulus 4%, mostly too high (57)."}, "notes": ["The constants are the independent ones, in Voigt's notation, with x along a and y in the plane of a and b.", "The first three moduli are a polycrystal's, as Hill's means of Reuss's and Voigt's bounds, and they give the sound speeds and the Debye temperature. The hydrostatic bulk modulus is a single crystal's, in the limit of zero pressure. The minimum conductivity is Cahill's estimate of what vibrations alone would carry in the same solid fully disordered, at high temperature, and isn't the crystal's.", "An elastically stable crystal can still have unstable vibrations.", "The remaining notes are on the crystal's structure and ground state.", "In a wide-gap oxide of Ti, V, Nb, Ta, Mo or W, the gap in r²SCAN is typically 0 to 15% below the measured edge of absorption, by our tests."], "structure": {"cell": {"a": 12.849, "b": 6.233, "c": 7.853, "beta": 115.66}, "sites": [["Rb", "4i", 0.012, 0, 0.2381], ["Rb", "4i", 0.3441, 0, 0.2547], ["Mo", "4i", 0.3258, 0, 0.7783], ["O", "4i", 0.1754, 0, 0.6282], ["O", "4i", 0.4093, 0, 0.6483], ["O", "8j", 0.1421, 0.2682, 0.078]], "relaxed_in": "r²SCAN", "starting_structure": "a measured one from the Crystallography Open Database"}, "values": {"bulk_modulus_GPa": 28.8, "shear_modulus_GPa": 10.2, "young_modulus_GPa": 27.5, "poisson_ratio": 0.34, "elastically_stable": true, "elastic_constants_GPa": {"C11": 53.5, "C12": 20.7, "C13": 17.7, "C22": 44.5, "C23": 12.7, "C33": 63.8, "C44": 6.6, "C55": 5.4, "C66": 9.5, "C15": 1.0, "C25": 1.9, "C35": 2.5, "C46": 1.2}, "density_g_per_cm3": 3.88, "hydrostatic_bulk_modulus_GPa": 28.2, "bulk_modulus_bounds_GPa": [28.2, 29.3], "shear_modulus_bounds_GPa": [8.8, 11.7], "universal_anisotropy_index": 1.7, "bulk_over_shear_modulus": 2.81, "young_moduli_along_x_y_z_GPa": [41.5, 35.6, 56.3], "linear_compressibilities_along_x_y_z_per_TPa": [9.42, 15.6, 10.4], "longitudinal_sound_speed_km_per_s": 3.31, "transverse_sound_speed_km_per_s": 1.63, "mean_sound_speed_km_per_s": 1.83, "debye_temperature_K": 199, "minimum_lattice_thermal_conductivity_W_per_m_K": 0.49}, "measured": ["Measured: density 3.877 g/cm³ (I, monoclinic, X-ray powder diffraction).", "Measured: density 3.85 g/cm³."], "ground_state": {"method": "r²SCAN", "program": "dft", "energy_above_hull_meV_per_atom": 0, "magnetic_order": "none"}, "run_times": {"this_property": ["r²SCAN relaxation in a fixed cell for the elastic constants, 5 runs (14 atoms, 72 k-points): from 12 s (3 steps) to 30 s (4 steps) on 4 vCPUs, summing to 1.9 min.", "r²SCAN relaxation in a fixed cell for the elastic constants, 3 runs (14 atoms, 72 k-points, 5 steps): 3 to 4 s each on one H100 GPU, summing to 11 s.", "r²SCAN relaxation in a fixed cell for the elastic constants (14 atoms, 72 k-points, 5 steps): 17 s on 16 vCPUs (Intel Xeon).", "Together these used 12 vCPU-minutes and 11 s of an H100."]}}